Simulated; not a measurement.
{"formula": "InGaS3", "space_group": "Cmc2_1", "property": "dielectric response", "method": {"name": "r²SCAN perturbation theory for the field, and r²SCAN+rVV10 finite displacements for the vibrations, at 0 K", "program": "dft", "known_error": "In our tests against measurements, in r²SCAN, electronic permittivities of main-group and closed-shell compounds were typically 4% too high (65 crystals), and static ones under 20 were 4% off (85, mostly measured at room temperature)."}, "notes": ["The indices and the reflectance, at normal incidence, hold well below the gap and above the vibrations, and the polarisability is by Clausius and Mossotti's relation. A single permittivity is a mean over directions, and the single index and the reflectance follow from the mean electronic permittivity. The principal indices are listed lowest first, and the birefringence is their spread.", "Tensors have x along a and y in the plane of a and b, and a Born tensor is that of the atom at its site's listed position, with a row for each direction of the field. An element's sites are numbered in the structure's order.", "The listed frequencies are harmonic, at Γ and transverse, with each degenerate set given once. Stability away from Γ wasn't calculated.", "The static permittivity is for a cell that keeps its shape, so it leaves out any part from a piezoelectric strain.", "The remaining notes are on the crystal's structure and ground state.", "The gap in r²SCAN+rVV10 is typically 20 to 30% too narrow, by our tests."], "values": {"static_permittivity": 10.4, "electronic_permittivity": 5.96, "ionic_permittivity": 4.42, "refractive_index": 2.44, "principal_refractive_indices": [2.248, 2.52, 2.543], "birefringence": 0.295, "reflectance_below_the_gap": 0.175, "electronic_polarisability_Å3_per_formula_unit": 16.6, "static_permittivity_tensor": [[11.8, 0, 0], [0, 6.75, 0], [0, 0, 12.5]], "electronic_permittivity_tensor": [[6.35, 0, 0], [0, 5.05, 0], [0, 0, 6.47]], "born_charges_e": [{"site": "In", "mean": 3.38, "tensor": [[3.8, 0, 0], [0, 2.57, 0.33], [0, 0.23, 3.76]]}, {"site": "Ga", "mean": 2.53, "tensor": [[2.88, 0, 0], [0, 1.59, -0.11], [0, -0.49, 3.1]]}, {"site": "S1", "mean": -1.83, "tensor": [[-2.69, 0, 0], [0, -1.03, -0.14], [0, -0.32, -1.77]]}, {"site": "S2", "mean": -2.12, "tensor": [[-1.97, 0, 0], [0, -2.12, -0.23], [0, -0.27, -2.29]]}, {"site": "S3", "mean": -1.95, "tensor": [[-2.03, 0, 0], [0, -1.01, -0.38], [0, -0.31, -2.8]]}], "infrared_active_frequencies_cm-1": [56, 72, 98, 102, 106, 125, 165, 173, 185, 210, 220, 250, 256, 267, 281, 319, 322, 322, 336, 346, 389, 392], "permittivity_that_each_adds": [0.0, 0.0, 0.04, 0.02, 0.07, 0.45, 0.09, 0.62, 0.11, 0.0, 0.8, 0.15, 0.86, 0.32, 0.01, 0.3, 0.06, 0.01, 0.23, 0.06, 0.23, 0.0], "other_optical_frequencies_cm-1": [43, 91, 184, 261, 318], "highest_polar_longitudinal_frequency_cm-1": 419}, "structure": {"cell": {"a": 3.763, "b": 19.235, "c": 6.158}, "sites": [["In", "4a", 0, 0.1667, 0], ["Ga", "4a", 0, 0.3855, 0.0555], ["S", "4a", 0, 0.0646, 0.7064], ["S", "4a", 0, 0.2797, 0.2403], ["S", "4a", 0, 0.3969, 0.6948]], "relaxed_in": "r²SCAN+rVV10", "starting_structure": "a calculated one from the Materials Project"}, "ground_state": {"method": "r²SCAN+rVV10", "program": "dft", "energy_above_hull_meV_per_atom": 0, "magnetic_order": "none"}, "notes_on_the_results": {"notes": ["Light that passes straight through the layers has indices of 2.520 and 2.543, which differ by 0.023.", "Of the 4.42 that the ions add to the mean permittivity, 0.86 comes from the vibration at 256 cm⁻¹ (kinetic energy 78% S and 18% In), 0.80 from that at 220 cm⁻¹ (79% S and 15% In) and 0.62 from that at 173 cm⁻¹ (92% S). The lowest vibration that adds 0.1 or more is at 125 cm⁻¹ (43% S, 36% In and 21% Ga), and adds 0.45. The polar vibrations' mean frequency, weighted by what each adds and taken over inverse squares, is 203 cm⁻¹. That leaves out those under 106 cm⁻¹, which together add only 0.07.", "The lowest optical vibration's kinetic energy is 54% In, 26% S and 20% Ga, and the highest one's 79% S and 21% Ga."]}, "run_times": {"this_property": ["r²SCAN+rVV10 finite-difference Γ-point phonons with their ground state (10 atoms, 60 k-points): 2.9 min on 16 vCPUs (AMD EPYC).", "r²SCAN DFPT permittivity and Born charges with their ground state (10 atoms, 60 k-points, 120-point k-mesh for the field's response in a reduced basis): 2.2 min on 16 vCPUs (Intel Xeon).", "Together these used 82 vCPU-minutes."]}}